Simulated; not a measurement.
{"series": "Capture at the levels of Ta_Hf–Y_Hf in monoclinic HfO₂", "what_changes": "the charge", "about": "These values are gathered from the members' own records, and the series may have further members that aren't given here. A pair of members is compared in the methods that have both. The methods disagree on it if two put it in opposite orders, each by more than any stated margin, and it's otherwise too close to tell if one is within that margin. Signs are counted likewise. A percentage is null where the mean size is within the margin. Agreement between methods doesn't show that they're right.", "quantities": [{"quantity": "the level above the valence band, in eV", "methods_and_checks": ["DFT, in supercells of 120 to 224 sites, with the screened hybrid HSE06, r²SCAN with 1/ε∞ of exact exchange (DD-r²SCAN), the middle-range hybrid HISS and plain r²SCAN. Each has its own band edges and its own curves, along the line between the two charges' minima. A small v is a vacancy. HSE06's levels passed their lab check, missing 55 measured ones, mostly in Si, Ge and GaN, by 0.13 eV on average (10% of the gap), while HISS's and r²SCAN's failed it. HSE06's differences within a host missed by 0.14 eV, nearly their own mean size, its only three in oxides were about 0.4 eV too shallow, and no gate oxide or silicon nitride was checked."], "members": [{"member": "(+1/0)", "note": "Its own record has further notes.", "HSE06": 0.31, "DD-r²SCAN": 0.79, "HISS": 0.82}, {"member": "(0/-1)", "HSE06": 4.8, "DD-r²SCAN": 5.19, "HISS": 5.31, "r²SCAN": 4.06}, {"member": "(-1/-2)", "note": "Its own record has further notes.", "HSE06": 5.41, "DD-r²SCAN": 5.82, "HISS": 6.09, "r²SCAN": 4.55}], "agreement": {"margin": 0.03, "all methods": {"on_each_member's_sign": {"agree": 3, "disagree": 0}, "on_each_pair's_order": {"agree": 3, "disagree": 0}}, "DD-r²SCAN against HSE06": {"on_each_member's_sign": {"agree": 3, "disagree": 0}, "on_each_pair's_order": {"agree": 3, "disagree": 0}, "mean_difference": 0.427, "mean_absolute_difference_as_percent_of_the_mean_size": 12.2, "mean_absolute_difference_in_changes_between_members_as_percent_of_their_mean_size": 1.8}, "HISS against HSE06": {"on_each_member's_sign": {"agree": 3, "disagree": 0}, "on_each_pair's_order": {"agree": 3, "disagree": 0}, "mean_difference": 0.567, "mean_absolute_difference_as_percent_of_the_mean_size": 16.2, "mean_absolute_difference_in_changes_between_members_as_percent_of_their_mean_size": 3.3}, "r²SCAN against HSE06": {"on_each_member's_sign": {"disagree": 0}, "on_each_pair's_order": {"disagree": 0}, "mean_difference": -0.8, "mean_absolute_difference_as_percent_of_the_mean_size": 15.7, "mean_absolute_difference_in_changes_between_members_as_percent_of_their_mean_size": 19.7}}}, {"quantity": "the mean of the two charges' relaxation energies, in eV", "methods_and_checks": ["DFT, in supercells of 120 to 224 sites, with the screened hybrid HSE06, r²SCAN with 1/ε∞ of exact exchange (DD-r²SCAN), the middle-range hybrid HISS and plain r²SCAN. Each has its own band edges and its own curves, along the line between the two charges' minima. A small v is a vacancy. These missed their lab check: 20 in HSE06, mostly in GaN, were too large by 0.17 eV on average (53% of their mean), as an offset and not a factor, though changes within a host were good to 28%."], "members": [{"member": "(+1/0)", "note": "Its own record has further notes. HSE06's, DD-r²SCAN's and HISS's rest on an extended curve.", "HSE06": 1.13, "DD-r²SCAN": 1.3, "HISS": 1.4}, {"member": "(0/-1)", "note": "r²SCAN's rests on an extended curve.", "HSE06": 0.87, "DD-r²SCAN": 0.93, "HISS": 0.97, "r²SCAN": 0.76}, {"member": "(-1/-2)", "note": "Its own record has further notes. r²SCAN's rests on an extended curve.", "HSE06": 0.77, "DD-r²SCAN": 0.84, "HISS": 0.88, "r²SCAN": 0.66}], "agreement": {"margin": 0.03, "all methods": {"on_each_member's_sign": {"agree": 3, "disagree": 0}, "on_each_pair's_order": {"agree": 3, "disagree": 0}}, "DD-r²SCAN against HSE06": {"on_each_member's_sign": {"agree": 3, "disagree": 0}, "on_each_pair's_order": {"agree": 3, "disagree": 0}, "mean_difference": 0.1, "mean_absolute_difference_as_percent_of_the_mean_size": 10.8, "mean_absolute_difference_in_changes_between_members_as_percent_of_their_mean_size": 30.6}, "HISS against HSE06": {"on_each_member's_sign": {"agree": 3, "disagree": 0}, "on_each_pair's_order": {"agree": 3, "disagree": 0}, "mean_difference": 0.16, "mean_absolute_difference_as_percent_of_the_mean_size": 17.3, "mean_absolute_difference_in_changes_between_members_as_percent_of_their_mean_size": 47.2}, "r²SCAN against HSE06": {"on_each_member's_sign": {"disagree": 0}, "on_each_pair's_order": {"disagree": 0}, "mean_difference": -0.11, "mean_absolute_difference_as_percent_of_the_mean_size": 13.4, "mean_absolute_difference_in_changes_between_members_as_percent_of_their_mean_size": 0.0}}}, {"quantity": "the classical barrier to capturing an electron, in eV, where the level is in the gap and the curves give one under 2.5", "methods_and_checks": ["DFT, in supercells of 120 to 224 sites, with the screened hybrid HSE06, r²SCAN with 1/ε∞ of exact exchange (DD-r²SCAN), the middle-range hybrid HISS and plain r²SCAN. Each has its own band edges and its own curves, along the line between the two charges' minima. A small v is a vacancy. These missed their lab check: half of 16 in HSE06 were 0.12 to 2.3 eV where the measured activation energy is under 0.09, so a high one doesn't show that the real capture is slow."], "members": [{"member": "(+1/0)", "note": "Its own record has further notes. HSE06's is over 2.5."}, {"member": "(0/-1)", "note": "HSE06's, DD-r²SCAN's and r²SCAN's rest on an extended curve.", "HSE06": 0.0, "DD-r²SCAN": 0.07, "HISS": 0.03, "r²SCAN": 0.01}, {"member": "(-1/-2)", "note": "Its own record has further notes.", "HSE06": 0.07, "DD-r²SCAN": 0.0, "HISS": 0.04}]}]}